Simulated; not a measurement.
{"formula": "Y3BC3", "space_group": "Cmcm", "property": "electric field gradients and quadrupole couplings", "method": {"name": "r²SCAN", "program": "dft", "known_error": "In our tests on 74 crystals, 83 quadrupole couplings of various elements lay typically 10% from the measured ones, and within 25% four times in five, though small ones can be far off."}, "notes": ["The gradients are for atoms at rest. Vzz is the tensor's principal value of largest size. A coupling is the size of eQVzz/h, for the isotope's tabulated quadrupole moment Q (Stone, IAEA, INDC(NDS)-0833, 2021). A site's number counts its element's sites in the structure's order."], "caution": "Some of these results are doubtful; see the notes after them.", "values": {"sites": {"Y1": {"Vzz_1e21_V_per_m2": 6.3, "asymmetry": 0.26}, "Y2": {"Vzz_1e21_V_per_m2": 8.59, "asymmetry": 0.13}, "B": {"Vzz_1e21_V_per_m2": -3.25, "asymmetry": 0.06, "Vzz_axis": "towards a neighbouring C", "isotope": "11B", "quadrupole_coupling_size_MHz": 3.19, "highest_NQR_line_MHz": 1.59}, "C1": {"Vzz_1e21_V_per_m2": -1.01, "asymmetry": 0.23}, "C2": {"Vzz_1e21_V_per_m2": -1.59, "asymmetry": 0.58}}}, "structure": {"cell": {"a": 5.138, "b": 5.18, "c": 15.951}, "sites": [["Y", "4c", 0, 0.0878, 0.25], ["Y", "8f", 0, 0.417, 0.6025], ["B", "4a", 0, 0, 0], ["C", "4c", 0, 0.5984, 0.25], ["C", "8f", 0, 0.0943, 0.0859]], "relaxed_in": "r²SCAN", "starting_structure": "a calculated one from the Open Quantum Materials Database"}, "ground_state": {"method": "r²SCAN", "program": "dft", "energy_above_hull_meV_per_atom": 0, "magnetic_order": "none"}, "notes_on_the_results": {"notes": ["Among the atoms of B, Vzz lies along 2 different directions.", "By Löwdin's projections, B's p orbital along the axis of Vzz holds 0.93 electrons, and the two across it 0.73 each on average. These counts move charge from anions to cations, so they compare only between sites with like neighbours, and to about 0.03 electron. In our tests such counts followed large changes of a gradient, but not always those of about 10%.", "At Y1, Y2, C1 and C2, a coarser mesh of k-points may change the gradient by up to a quarter, or by 0.04 × 10²¹ V/m² where it is small."]}, "run_times": {"this_property": ["r²SCAN single point with electric field gradients, 2 runs (14 atoms): 6 s (392 k-points) and 14 s (972 k-points) on 16 vCPUs (AMD EPYC).", "r²SCAN single point (14 atoms, 392 k-points): 10 s on 16 vCPUs (AMD EPYC).", "Together these used 8.0 vCPU-minutes."]}}